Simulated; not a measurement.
{"formula": "Cr2F7", "space_group": "Imma", "property": "dielectric response", "method": {"name": "r²SCAN+U (U = 1 eV on Cr) finite displacements for the vibrations and the Born charges, by forces and Berry phases, and HSE06 perturbation theory for the electronic permittivity, at 0 K, in its magnetic order and averaged over that order's domains", "program": "dft", "known_error": "In our tests of this method on magnetic insulators in which HSE06 gave a value, most of them with a U, the electronic permittivity was typically 5% from the measured one (12 crystals, whose mean errors reached 10%), and the static one typically 7% (15, many measured at room temperature, whose mean errors reached 21%)."}, "notes": ["Perturbation theory here doesn't take r²SCAN with spin, so the electronic permittivity is HSE06's, on the same structure.", "The indices and the reflectance, at normal incidence, hold well below the gap and above the vibrations, and the polarisability is by Clausius and Mossotti's relation. A single permittivity is a mean over directions, and the single index and the reflectance follow from the mean electronic permittivity. The principal indices are listed lowest first, and the birefringence is their spread.", "Tensors have x along a and y in the plane of a and b, and a Born tensor is that of the atom at its site's listed position, with a row for each direction of the field. An element's sites are numbered in the structure's order.", "The listed frequencies are harmonic, at Γ and transverse, with each degenerate set given once. Stability away from Γ wasn't calculated.", "The remaining notes are on the crystal's structure and ground state.", "In our tests on five chlorides and bromides, the gap in r²SCAN with a U was up to 1.5 eV too narrow. We have tested no fluoride, whose gap may be several eV too narrow.", "r²SCAN+U can choose the wrong magnetic order, or give one to a crystal that really has none."], "caution": "Some of these results are doubtful; see the notes after them.", "values": {"static_permittivity": 5.37, "electronic_permittivity": 2.45, "ionic_permittivity": 2.92, "refractive_index": 1.56, "principal_refractive_indices": [1.552, 1.567, 1.575], "birefringence": 0.023, "reflectance_below_the_gap": 0.048, "electronic_polarisability_Å3_per_formula_unit": 9.35, "static_permittivity_tensor": [[5.88, 0, 0], [0, 6.27, 0], [0, 0, 3.95]], "electronic_permittivity_tensor": [[2.41, 0, 0], [0, 2.48, 0], [0, 0, 2.46]], "born_charges_e": [{"site": "Cr1", "mean": 4.04, "tensor": [[3.89, 0, 0], [0, 4.43, 0.3], [0, 0.98, 3.8]]}, {"site": "Cr2", "mean": 3.57, "tensor": [[3.92, 0, 0.68], [0, 3.84, 0], [0.42, 0, 2.94]]}, {"site": "F1", "mean": -1.18, "tensor": [[-2.48, 0, 0], [0, -0.53, 0], [0, 0, -0.53]]}, {"site": "F2", "mean": -0.84, "tensor": [[-0.53, 0, 0], [0, -0.55, 0.16], [0, 0.15, -1.46]]}, {"site": "F3", "mean": -1.18, "tensor": [[-1.07, -0.83, -0.45], [-0.82, -1.66, -0.7], [-0.45, -0.72, -0.82]]}], "infrared_active_frequencies_cm-1": [113, 122, 153, 165, 170, 183, 230, 240, 248, 258, 261, 271, 334, 340, 470, 471, 487, 492, 497, 509, 512, 539, 753, 764], "permittivity_that_each_adds": [0.01, 0.0, 0.12, 0.17, 0.01, 0.11, 0.09, 0.0, 0.08, 0.23, 0.02, 0.35, 0.0, 0.0, 0.0, 0.0, 0.13, 0.18, 0.7, 0.41, 0.09, 0.09, 0.11, 0.0], "other_optical_frequencies_cm-1": [56, 104, 107, 131, 142, 159, 174, 195, 209, 216, 241, 255, 271, 301, 311, 334, 349, 361, 485, 504, 515, 527, 568, 602, 638, 663, 664], "highest_polar_longitudinal_frequency_cm-1": 815}, "structure": {"cell": {"a": 7.162, "b": 10.532, "c": 6.381}, "sites": [["Cr", "4a", 0, 0, 0], ["Cr", "4c", 0.25, 0.25, 0.25], ["F", "4e", 0, 0.25, 0.3508], ["F", "8h", 0, 0.0372, 0.7345], ["F", "16j", 0.1863, 0.1235, 0.047]], "relaxed_in": "r²SCAN+U (U = 1 eV on Cr)", "starting_structure": "a guess, made by putting other elements into another crystal's structure, and relaxing or resizing it with learned potentials"}, "ground_state": {"method": "r²SCAN+U", "program": "dft", "energy_above_hull_meV_per_atom": 26, "magnetic_order": "antiferromagnetic"}, "notes_on_the_results": {"notes": ["Of the 2.92 that the ions add to the mean permittivity, 0.70 comes from the vibration at 497 cm⁻¹ (kinetic energy 78% F and 22% Cr), 0.41 from that at 509 cm⁻¹ (79% F and 21% Cr) and 0.35 from that at 271 cm⁻¹ (72% F and 28% Cr). The lowest vibration that adds 0.1 or more is at 153 cm⁻¹ (62% F and 38% Cr), and adds 0.12. The polar vibrations' mean frequency, weighted by what each adds and taken over inverse squares, is 296 cm⁻¹.", "The lowest optical vibration's kinetic energy is 100% F, and the highest one's 55% F and 45% Cr.", "Where the gap without exact exchange is narrow or closed, as it is here, HSE06's electronic permittivity can be far off.", "The structure's symmetry forbids piezoelectricity.", "For comparison, the crystal was relaxed again and calculated wholly in PBEsol, with a U of 2.8 eV on Cr. Its volume there is 4.2% larger. Its gap on the k-mesh is then 0.89 eV. That gives a mean electronic permittivity of 2.77 and no firm static one, with the lowest vibration at 160i cm⁻¹. That relaxation, and any run in PBEsol with phonons or Berry phases, count in this record's times, but not in its values.", "The remaining notes are on the crystal's structure and ground state.", "Another structure of this formula, one built by analogy with a form of Mn₂F₇, in space group P2_1, lies 19 meV per atom below the crystal."]}, "run_times": {"this_property": ["r²SCAN+U finite-difference Γ-point phonons with their ground state (36 atoms, 48 k-points, spin-polarised): 50 min on 16 vCPUs (AMD EPYC).", "r²SCAN+U single point with Berry-phase polarisation, 59 runs (36 atoms, 144 k-points, spin-polarised): 92 s to 4.8 min each on 16 vCPUs (AMD EPYC), summing to 3.5 h.", "HSE06 single point (36 atoms, 18 k-points, spin-polarised): 49 min on 16 vCPUs (AMD EPYC).", "HSE06 DFPT permittivity and Born charges with their ground state (36 atoms, 18 k-points, further k-points of its own for the field's response, spin-polarised): 12 min on 32 vCPUs (AMD EPYC).", "PBEsol+U single point, 2 runs (36 atoms, 24 k-points, spin-polarised): 40 to 48 s each on 4 vCPUs (AMD EPYC).", "PBEsol+U single point (36 atoms, 96 k-points, spin-polarised): 40 s on 16 vCPUs (AMD EPYC).", "PBEsol+U search for the lowest filling of the orbitals (36 atoms, 6 k-points, spin-polarised, light settings): 6.3 min on 4 vCPUs (AMD EPYC).", "PBEsol+U relaxation, 2 runs (36 atoms, spin-polarised): 35 s (72 k-points, 2 steps) and 76 s (36 k-points, 9 steps) on 16 vCPUs.", "PBEsol+U single point with band energies, 2 runs (36 atoms, 72 k-points, spin-polarised): 33 s (bands at 16 k-points) and 67 s (bands at 73 k-points) on 16 vCPUs (AMD EPYC).", "PBEsol+U DFPT Γ-point phonons, permittivity and Born charges with their ground state (36 atoms, 75 k-points, 144-point k-mesh for the field's response in a reduced basis, spin-polarised): 3.4 h on 32 vCPUs (AMD EPYC).", "Together these used 201 vCPU-hours."]}}